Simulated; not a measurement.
{"formula": "Sc6Zn23Si", "space_group": "Fm-3m", "property": "electric field gradients and quadrupole couplings", "method": {"name": "r²SCAN", "program": "dft", "known_error": "In our tests on 74 crystals, 83 quadrupole couplings of various elements lay typically 10% from the measured ones, and within 25% four times in five, though small ones can be far off."}, "notes": ["The gradients are for atoms at rest. Vzz is the tensor's principal value of largest size. A coupling is the size of eQVzz/h, for the isotope's tabulated quadrupole moment Q (Stone, IAEA, INDC(NDS)-0833, 2021). A site's number counts its element's sites in the structure's order."], "caution": "Some of these results are doubtful; see the notes after them.", "values": {"sites": {"Sc": {"Vzz_1e21_V_per_m2": 0.12, "asymmetry": 0.0, "Vzz_axis": "along ⟨100⟩ (towards a neighbouring Si)", "isotope": "45Sc", "quadrupole_coupling_size_MHz": 0.641, "highest_NQR_line_MHz": 0.137}, "Zn1": {"Vzz_1e21_V_per_m2": 0.0}, "Zn2": {"Vzz_1e21_V_per_m2": -3.06, "asymmetry": 0.65, "isotope": "67Zn", "quadrupole_coupling_size_MHz": 9.02, "highest_NQR_line_MHz": 2.53}, "Zn3": {"Vzz_1e21_V_per_m2": 0.1, "asymmetry": 0.0, "isotope": "67Zn", "quadrupole_coupling_size_MHz": 0.296, "highest_NQR_line_MHz": 0.089}, "Zn4": {"Vzz_1e21_V_per_m2": 2.61, "asymmetry": 0.0, "isotope": "67Zn", "quadrupole_coupling_size_MHz": 7.69, "highest_NQR_line_MHz": 2.31}, "Si": {"Vzz_1e21_V_per_m2": 0.0}}}, "structure": {"cell": {"a": 12.308}, "sites": [["Sc", "24e", 0.2881, 0, 0], ["Zn", "4a", 0, 0, 0], ["Zn", "24d", 0, 0.25, 0.25], ["Zn", "32f", 0.1237, 0.1237, 0.1237], ["Zn", "32f", 0.3338, 0.3338, 0.3338], ["Si", "4b", 0.5, 0.5, 0.5]], "relaxed_in": "r²SCAN", "starting_structure": "a guess, made by putting other elements into another crystal's structure, and relaxing or resizing it with learned potentials"}, "ground_state": {"method": "r²SCAN", "program": "dft", "energy_above_hull_meV_per_atom": 0, "magnetic_order": "none"}, "notes_on_the_results": {"notes": ["At Sc, a coarser mesh of k-points changes the gradient by 29%.", "Among the atoms of Sc, Vzz lies along 3 different directions.", "At Zn2, Zn3 and Zn4, a coarser mesh of k-points may change the gradient by up to a quarter, or by 0.04 × 10²¹ V/m² where it is small."]}, "run_times": {"this_property": ["r²SCAN single point with electric field gradients (30 atoms, 6×6×6 k-mesh): 23 s on 16 vCPUs (Intel Xeon).", "r²SCAN single point with electric field gradients (30 atoms, 5×5×5 k-mesh): 40 s on 4 vCPUs (Intel Xeon).", "Together these used 8.8 vCPU-minutes."]}}